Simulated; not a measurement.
{"formula": "AuSbSe", "space_group": "Pmn2_1", "property": "relaxed structure and formation energy", "method": {"name": "r²SCAN+rVV10", "program": "dft"}, "notes": ["The values with spin–orbit coupling rest on a further run, with no atom moved. All the others leave it out.", "The hull is built from a list of measured and predicted phases of these elements, in the same method. Most of those were relaxed by a learned potential and then loosely by DFT, which in a few left the potential's cell as it was.", "In our tests the cohesive energies of 22 transition metals missed by 0.4 eV per atom on average, and a compound carries its elements' errors in proportion.", "The states at the Fermi level are averaged over about 0.1 eV.", "The formation energy is relative to fcc Au, rhombohedral Sb and trigonal Se."], "structure": {"cell": {"a": 3.953, "b": 5.018, "c": 7.748}, "sites": [["Au", "2a", 0, 0.2385, 0], ["Sb", "2a", 0, 0.0562, 0.3669], ["Se", "2a", 0, 0.4461, 0.5883]], "relaxed_in": "r²SCAN+rVV10", "before_relaxation": {"source": "a calculated one from the Alexandria database", "space_group": "Pmn2_1", "cell": {"a": 4.05, "b": 5.074, "c": 7.812}, "sites": [["Au", "2a", 0, 0.2406, 0], ["Sb", "2a", 0, 0.0531, 0.3677], ["Se", "2a", 0, 0.4478, 0.5873]]}}, "values": {"formation_energy_eV_per_atom": -0.112, "energy_above_hull_meV_per_atom": 57, "cohesive_energy_eV_per_atom": 3.22, "band_gap_eV": 0.0, "states_at_fermi_level_per_eV_per_atom": 0.19, "unenhanced_sommerfeld_coefficient_mJ_per_K2_per_mol_of_atoms": 0.44, "density_g_per_cm3": 8.59, "volume_Å3_per_atom": 25.61, "magnetic_order": "none", "formation_energy_with_spin_orbit_eV_per_atom": -0.113, "band_gap_with_spin_orbit_eV": 0.0, "states_at_fermi_level_with_spin_orbit_per_eV_per_atom": 0.19, "dimensions_of_bonding": 3, "is_polar": true, "nearest_neighbours_Å": {"Sb–Se": 2.6, "Au–Se": 2.62}, "neighbours": {"Au": "3 Se (2 at 2.62 and 1 at 3.36 Å) and 3 Sb (2 at 2.68 and 1 at 2.99 Å) [2 more Se at 4.02 Å]", "Sb": "1 Se at 2.60 Å and 3 Au (2 at 2.68 and 1 at 2.99 Å) [1 more Se at 3.51 Å]", "Se": "1 Sb at 2.60 Å and 3 Au (2 at 2.62 and 1 at 3.36 Å) [SeSbAu₂ trigonal pyramid]"}, "shortest_distances_of_other_pairs_Å": {"Au–Au": 3.95, "Sb–Sb": 3.95}, "lowest_mixture_of_other_formulas": [{"formula": "Sb2Se3", "space_group": "Pnma", "share_of_atoms": 0.556, "formation_energy_eV_per_atom": -0.289, "structure_is_from": "the Materials Project"}, {"formula": "Au", "share_of_atoms": 0.278}, {"formula": "AuSb2", "space_group": "Pa-3", "share_of_atoms": 0.167, "formation_energy_eV_per_atom": -0.055, "structure_is_from": "the Materials Project"}], "energy_above_that_mixture_meV_per_atom": 57}, "notes_on_the_results": {"notes": ["DFT reaches this structure both by itself and after a learned potential has taken the relaxation's first steps. No distortion of lower symmetry was looked for, except any that an order of spins or orbitals brings, so the crystal may be unstable against one.", "Through its 3 Se, Au shares corners with 6 Au (Au–Se–Au 98 to 116°). That count leaves out Sb.", "Another structure of this formula, one built by analogy with a form of AuSbTe, in space group C2/c, lies 56 meV per atom below the crystal. That structure has a formation energy of −0.169 eV per atom and 24.5 Å³ per atom, and is listed with 12 atoms in its primitive cell. On its own mesh of k-points, that structure's gap is 0.2 eV in r²SCAN+rVV10 (a full calculation, which looks between those k-points, may find it up to 1 eV narrower, or closed).", "No lower state came from starting with parallel spins.", "Its electrons could fill whole bands, but these overlap the next by at least 1.45 eV."], "on_the_method": {"known_error": "On compounds with a large volume per atom in our tests, it missed measured formation enthalpies by 0.06 eV per atom and volumes by 1.7% on average. Its competing phases and elements may have used any of our builds. Put on one zero, their energies agreed within 0.13 meV per atom in nine of ten, but about one magnetic run in fifty ended in another state."}}, "run_times": {"relaxation_and_ground_state": ["The learned potential PET-MAD, first guess at the structure, which DFT may not use (6 atoms): 11 s on 4 vCPUs (AMD EPYC).", "r²SCAN+rVV10 single point, 6 runs (6 atoms): from 10 s (210 k-points, light settings) to 22 s (600 k-points) on 4 vCPUs (AMD EPYC), summing to 89 s.", "r²SCAN+rVV10 relaxation, 3 runs (6 atoms): from 15 s (240 k-points, 8 steps) to 20 s (252 k-points, 10 steps) on 16 vCPUs (AMD EPYC), summing to 50 s.", "r²SCAN+rVV10 relaxation (6 atoms, 108 k-points, 6 steps): 18 s on 4 vCPUs (AMD EPYC).", "r²SCAN+rVV10 single point with band energies (6 atoms, 288 k-points, bands at 250 k-points): 12 s on 16 vCPUs (AMD EPYC).", "r²SCAN+rVV10 single point with density of states (6 atoms, 120 k-points, 960-point k-mesh for the density of states): 24 s on 4 vCPUs (AMD EPYC).", "r²SCAN+rVV10+SOC single point with density of states (6 atoms, 120 k-points, 960-point k-mesh for the density of states): 37 s on 16 vCPUs (AMD EPYC).", "Together these used 36 vCPU-minutes."]}}